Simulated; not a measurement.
{"formula": "NbCoAl5", "space_group": "P4/mmm", "property": "electric field gradients and quadrupole couplings", "method": {"name": "r²SCAN", "program": "dft", "known_error": "In our tests on 74 crystals, 83 quadrupole couplings of various elements lay typically 10% from the measured ones, and within 25% four times in five, though small ones can be far off."}, "notes": ["The gradients are for atoms at rest. Vzz is the tensor's principal value of largest size. A coupling is the size of eQVzz/h, for the isotope's tabulated quadrupole moment Q (Stone, IAEA, INDC(NDS)-0833, 2021). A site's number counts its element's sites in the structure's order.", "The remaining notes are on the crystal's structure and ground state.", "r²SCAN puts the magnetic metals Cr, Fe and Co too low in energy beside many of their compounds, so one that has been made can seem unstable, most of all where that element is among its competing phases."], "caution": "Some of these results are doubtful; see the notes after them.", "structure": {"cell": {"a": 4.037, "c": 6.52}, "sites": [["Nb", "1a", 0, 0, 0], ["Co", "1b", 0, 0, 0.5], ["Al", "1c", 0.5, 0.5, 0], ["Al", "4i", 0, 0.5, 0.3013]], "relaxed_in": "r²SCAN", "starting_structure": "a calculated one from the Alexandria database"}, "values": {"sites": {"Nb": {"Vzz_1e21_V_per_m2": -4.64, "asymmetry": 0.0, "isotope": "93Nb", "quadrupole_coupling_size_MHz": 35.9, "highest_NQR_line_MHz": 5.98}, "Co": {"Vzz_1e21_V_per_m2": 2.99, "asymmetry": 0.0, "isotope": "59Co", "quadrupole_coupling_size_MHz": 30.3, "highest_NQR_line_MHz": 6.5}, "Al1": {"Vzz_1e21_V_per_m2": 1.07, "asymmetry": 0.0, "Vzz_axis": "along c", "isotope": "27Al", "quadrupole_coupling_size_MHz": 3.8, "highest_NQR_line_MHz": 1.14}, "Al2": {"Vzz_1e21_V_per_m2": 3.88, "asymmetry": 0.5, "Vzz_axis": "at right angles to c", "isotope": "27Al", "quadrupole_coupling_size_MHz": 13.8, "highest_NQR_line_MHz": 3.95}}}, "ground_state": {"method": "r²SCAN", "program": "dft", "energy_above_hull_meV_per_atom": 93, "magnetic_order": "none"}, "notes_on_the_results": {"notes": ["By Löwdin's projections, Al1's p orbital along the axis of Vzz holds 0.72 electrons, and the two across it 0.75 each on average; Al2's p orbital along the axis of Vzz holds 0.60 electrons, and the two across it 0.79 each on average. These counts move charge from anions to cations, so they compare only between sites with like neighbours, and to about 0.03 electron. In our tests an imbalance of under 0.2 electron followed the gradient poorly.", "At Nb and Co, a coarser mesh of k-points may change the gradient by up to a quarter, or by 0.04 × 10²¹ V/m² where it is small."]}, "run_times": {"this_property": ["r²SCAN single point with electric field gradients (7 atoms, 3,600 k-points): 6 s on 16 vCPUs (AMD EPYC).", "r²SCAN single point with electric field gradients (7 atoms, 1,694 k-points): 18 s on 4 vCPUs (Intel Xeon).", "r²SCAN single point (7 atoms, 810 k-points): 15 s on 4 vCPUs (Intel Xeon).", "Together these used 3.8 vCPU-minutes."]}}